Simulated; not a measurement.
{"formula": "CsCoC4O4", "space_group": "I-4", "property": "spin–orbit splittings at the band edges", "method": {"name": "r²SCAN with spin–orbit coupling", "program": "dft", "known_error": "In our tests on 11 semiconductors with no atom heavier than tellurium, r²SCAN's split-off energies were typically 5% under the measured ones (in Carrier and Wei, arXiv:cond-mat/0403409), while its gaps are usually too narrow, and its spin splittings have had only one test against measurement (Sakano et al., arXiv:1205.3005)."}, "notes": ["The bands, and so the gap, were made self-consistent with spin–orbit coupling, with no atom moved.", "Coordinates of k are in the reciprocal axes of the conventional cell.", "The remaining notes are on the crystal's structure and ground state.", "The gap in r²SCAN is typically 20 to 30% too narrow, by our tests."], "structure": {"cell": {"a": 8.337, "c": 5.336}, "sites": [["Cs", "2a", 0, 0, 0], ["Co", "2c", 0, 0.5, 0.25], ["C", "8g", 0.0634, 0.3455, 0.445], ["O", "8g", 0.1054, 0.2431, 0.5771]], "relaxed_in": "r²SCAN", "starting_structure": "a calculated one from the Materials Project"}, "values": {"r²SCAN_gap_without_the_coupling_eV": 4.14, "r²SCAN_gap_with_the_coupling_eV": 4.13, "valence_top_at": "zone-boundary point k = (0.5, 0.5, 0.5)", "conduction_bottom_at": "Γ", "valence_spin_splitting_meV": 17, "conduction_spin_splitting_meV": 0, "conduction_spin_splitting_coefficient_α_eV_Å": "under 0.05"}, "ground_state": {"method": "r²SCAN", "program": "dft", "energy_above_hull_meV_per_atom": 239, "magnetic_order": "none"}, "notes_on_the_results": {"notes": ["Without the coupling, the valence edge at the zone-boundary point k = (0.5, 0.5, 0.5) has three levels within 237 meV. With it, the second pair of levels there lies 213 meV lower than the first, and the third 245 meV lower. The closest fit to one threefold level has a split-off energy of 29 meV. That doesn't count as a value, since unrelated levels can fit so small an energy by chance.", "Without the coupling, the conduction edge isn't a threefold level that lies clear of the other bands, so it gets no split-off energy.", "Spins at the valence edge: the band's two branches lie 17 meV apart, with their spins along [0 0 1]. The edge is a valley away from the k-points at which time reversal makes them meet, so it has no linear coefficient. Of such points the band comes nearest to the edge at the zone-boundary point k = (0.5, 0, 0.5), 90 meV lower, near which its branches part by 2αk, with α of 0.17 eV Å roughly along [0 3 1] and next to nothing across it.", "Spins at the conduction edge: the band's two branches lie within 1 meV of each other. Near Γ they have no splitting that is linear in k, or one with a coefficient under 0.05 eV Å. The fit gives about 0.029, which is too small to be resolved here."]}, "run_times": {"this_property": ["r²SCAN+SOC single point with band energies (10 atoms, 45 k-points, with a search for the band edges over many further k-points): 16 s on 16 vCPUs (AMD EPYC)."]}}